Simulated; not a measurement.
{"formula": "GeTe2", "space_group": "I-42d", "property": "relaxed structure and formation energy", "method": {"name": "r²SCAN+rVV10", "program": "dft", "known_error": "On compounds with a large volume per atom in our tests, it missed measured formation enthalpies by 0.06 eV per atom and volumes by 1.7% on average. Its competing phases and elements may have used any of our builds. Put on one zero, their energies agreed within 0.13 meV per atom in nine of ten, but about one magnetic run in fifty ended in another state."}, "notes": ["A learned potential took the relaxation's first steps, and DFT finished it. No distortion of lower symmetry was looked for, except any that an order of spins or orbitals brings, so the crystal may be unstable against one.", "The values with spin–orbit coupling rest on a further run, with no atom moved. All the others leave it out.", "The hull is built from a list of measured and predicted phases of these elements, in the same method. Most of those were relaxed by a learned potential and then loosely by DFT, which in a few left the potential's cell as it was.", "The formation energy is relative to diamond Ge and trigonal Te.", "With spin–orbit coupling a gap in r²SCAN+rVV10 is usually too narrow, so it needn't be nearer the real one than the gap without."], "caution": "Some of these results are doubtful; see the notes after them.", "values": {"formation_energy_eV_per_atom": -0.021, "energy_above_hull_meV_per_atom": 25, "cohesive_energy_eV_per_atom": 3.04, "band_gap_eV": 0.4, "gap_is_direct": false, "least_direct_gap_eV": 1.17, "density_g_per_cm3": 5.36, "volume_Å3_per_atom": 33.84, "magnetic_order": "none", "formation_energy_with_spin_orbit_eV_per_atom": -0.021, "band_gap_with_spin_orbit_eV": 0.23, "least_direct_gap_with_spin_orbit_eV": 0.89, "dimensions_of_bonding": 3, "is_polar": false, "nearest_neighbours_Å": {"Ge–Te": 2.6}, "neighbours": {"Ge": "4 Te at 2.60 Å [GeTe₄ tetrahedron, angles 106 to 118°]", "Te": "2 Ge at 2.60 Å (104° apart)"}, "lowest_mixture_of_other_formulas": [{"formula": "GeTe", "space_group": "R-3m", "share_of_atoms": 0.667, "formation_energy_eV_per_atom": -0.069, "structure_is_from": "Alexandria"}, {"formula": "Te", "share_of_atoms": 0.333}], "energy_above_that_mixture_meV_per_atom": 25}, "measured": ["Measured on GeTe2 (phase not stated): optical gap 0.7 eV (film, crystallised by annealing at 200 C, 100 nm thick, Tauc plot).", "Measured on GeTe2 (cubic): optical gap 0.7 eV (film, annealed at 200 °C, crystallised, some Te-Te bonds, Tauc plot).", "Measured on GeTe2 (phase not stated): optical gap 0.84 eV (film, annealed at 60 °C, partly crystallised, Tauc plot)."], "structure": {"cell": {"a": 6.147, "c": 10.747}, "sites": [["Ge", "4a", 0, 0, 0], ["Te", "8d", 0.2611, 0.25, 0.125]], "relaxed_in": "r²SCAN+rVV10", "before_relaxation": {"source": "a calculated one from the Alexandria database", "space_group": "I-42d", "cell": {"a": 6.467, "c": 10.525}, "sites": [["Ge", "4a", 0, 0, 0], ["Te", "8d", 0.2475, 0.25, 0.125]]}}, "notes_on_the_results": {"notes": ["With a gap as narrow as this crystal's, r²SCAN+rVV10 can put the wrong valley lowest, as it does in Ge.", "Through its 4 Te, Ge shares corners with 4 Ge (Ge–Te–Ge 104°).", "Another structure of this formula, one built by analogy with a form of GeS₂, in space group Fdd2, lies 15 meV per atom above the crystal.", "No moments survive from a start with parallel spins.", "The band gap is indirect, from Γ to the zone-boundary point k = (0, 0, 1). The least direct gap lies at Γ. Here k is in the reciprocal axes of the conventional cell.", "In r²SCAN+rVV10, a gap as narrow as this crystal's is often half the real one, or less."]}, "run_times": {"relaxation_and_ground_state": ["The learned potential PET-MAD, first guess at the structure, which DFT may not use (6 atoms): 14 s on 4 vCPUs (AMD EPYC).", "r²SCAN+rVV10 single point, 3 runs (6 atoms): from 7 s (75 k-points) to 13 s (200 k-points) on 4 vCPUs (Intel Xeon), summing to 30 s.", "r²SCAN+rVV10 relaxation (6 atoms, 5×5×5 k-mesh, 9 steps): 23 s on 4 vCPUs (Intel Xeon 6975P-C).", "r²SCAN+rVV10 single point with band energies, 2 runs (6 atoms, 5×5×5 k-mesh): 8 s (bands at 6 k-points) and 15 s (bands at 70 k-points) on 4 vCPUs (AMD EPYC).", "r²SCAN+rVV10+SOC single point with band energies (6 atoms, 75 k-points, bands at 9 k-points): 16 s on 4 vCPUs (AMD EPYC 9R45).", "r²SCAN+rVV10+SOC single point with band energies (6 atoms, 75 k-points, with a search for the band edges over many further k-points): 10 s on 16 vCPUs (AMD EPYC).", "Together these used 9.7 vCPU-minutes."]}}